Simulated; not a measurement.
{"material": "Co₂P on GaN(0001)", "family": "contacts to nitride semiconductors", "design": {"semiconductor": "GaN", "face": "(0001)", "contact": "Co2P"}, "method": "Our DFT code. The contact is strained by up to 7% to fit the semiconductor's face, in up to eight orientations. For each, the learned potential PET-MAD searches where the two crystals end and how their outer atoms lie. Cells are ranked by its interface energy plus its energy for straining 1 nm of the contact. The lowest four, of those within 0.4 J/m² of the lowest, are relaxed in r²SCAN with PAW at 480 eV. Each alternates semiconductor and contact, with no vacuum and two interfaces, which are searched separately. Unless the face is polar, its barrier is the mean of the two. The electrostatic potential in the semiconductor's middle places the bulk's HSE06 band edges against r²SCAN's Fermi level, and the result is the mean over the cells. A cell's k-mesh is shifted to leave out the zone's centre and its other high-symmetry points, so that r²SCAN's narrow gap holds the Fermi level back less. VASP supplied the edges' small steps from the k-mesh to the true extrema, and the valence edge's rise by spin–orbit coupling.", "check_against_measurements": {"summary": "This method failed its comparison with measurements on such contacts. Against published electron barriers of 13 contacts on GaN and AlN, it was 1.16 eV off (root mean square), though studies of n-type and p-type layers differ by more than that among themselves. Within one study, the difference between two contacts was 1.00 eV off, which is worse than the 0.42 eV of predicting none. AlGaN₂, BN, most compounds and interface energies are unchecked. That comparison came before the search was made to favour stoichiometric faces, and a rerun of most of its cases was still worse than predicting none. The calculated gaps of GaN and AlN are 3.15 and 5.61 eV, against a measured 3.43 (Liu et al., MRS Proceedings) and 6.02 (Physical Review B 82, 075208, 2010). So these values are this method's, and aren't known to be a real contact's.", "properties": {}}, "no_result": "1 of its 1 cells gave no result, as their electrons didn't reach self-consistency, their distances or energies were impossible, or their runs were lost.", "run_times": ["structure search with the learned potential PET-MAD (114 atoms): 759 s on 16 vCPUs (AMD EPYC).", "r²SCAN relaxation in our DFT code (114 atoms): 4,521 s on 16 vCPUs (AMD EPYC).", "a step, with no result: 9,575 s on 16 vCPUs (AMD EPYC)."]}